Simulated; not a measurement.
{"formula": "Mg2SnO4", "space_group": "Fd-3m", "property": "shifts of the vibrations at Γ with pressure", "method": {"name": "harmonic modes at Γ, from force constants by perturbation theory in r²SCAN, in cells with 2% less and more volume, with the shape and atoms relaxed", "program": "The DFT code, with our own scripts for the modes and their slopes", "known_error": "In our tests on 14 insulators without moments, half of 62 measured slopes, all under 10 cm⁻¹ per GPa, were met within 0.4, and nine in ten within 1.1."}, "notes": ["A Grüneisen parameter is −d ln ν/d ln V, and a slope is that times the frequency over the bulk modulus, both at zero pressure and 0 K.", "In our tests, two codes' Grüneisen parameters differed by up to 0.15 for lines above 170 cm⁻¹, and mostly by up to 0.4 for those from 90 to 150, and none under 90 was compared. For a line near 90 cm⁻¹ that pressure softens fast, they were −5.9 and −4.4.", "Polar modes are taken at their transverse frequencies.", "The values leave out spin–orbit coupling.", "The remaining notes are on the crystal's structure and ground state.", "The gap in r²SCAN is typically 20 to 30% too narrow, by our tests."], "caution": "The crystal's structure or ground state is in some doubt; see the notes after the results.", "structure": {"origin_choice": 2, "cell": {"a": 8.572}, "sites": [["Mg", "16c", 0, 0, 0], ["Sn", "8b", 0.375, 0.375, 0.375], ["O", "32e", 0.2424, 0.2424, 0.2424]], "relaxed_in": "r²SCAN", "starting_structure": "a calculated one from the Alexandria database"}, "values": {"highest_mode_slope_cm-1_per_GPa": 5.9, "highest_mode_gruneisen_parameter": 1.28, "least_gruneisen_parameter_of_modes_from_50_cm-1": -0.55, "modes": [{"frequency_cm-1": 151, "symmetry": "T2g", "allowed_in": "Raman", "gruneisen_parameter": 1.0, "slope_cm-1_per_GPa": 0.9, "kinetic_energy_and_motion": "Sn 86%"}, {"frequency_cm-1": 190, "symmetry": "T1u", "allowed_in": "infrared", "gruneisen_parameter": -0.55, "slope_cm-1_per_GPa": -0.7, "kinetic_energy_and_motion": "O 37%, Sn 31%, Mg 31%"}, {"frequency_cm-1": 220, "symmetry": "T2u", "allowed_in": "neither Raman nor infrared", "gruneisen_parameter": 0.62, "slope_cm-1_per_GPa": 0.9, "kinetic_energy_and_motion": "Mg 76%, O 24%"}, {"frequency_cm-1": 300, "symmetry": "T1g", "allowed_in": "neither Raman nor infrared", "gruneisen_parameter": 1.44, "slope_cm-1_per_GPa": 2.7, "kinetic_energy_and_motion": "O 100%"}, {"frequency_cm-1": 304, "symmetry": "Eg", "allowed_in": "Raman", "gruneisen_parameter": 1.49, "slope_cm-1_per_GPa": 2.9, "kinetic_energy_and_motion": "O 100%"}, {"frequency_cm-1": 331, "symmetry": "Eu", "allowed_in": "neither Raman nor infrared", "gruneisen_parameter": 1.5, "slope_cm-1_per_GPa": 3.1, "kinetic_energy_and_motion": "Mg 98%"}, {"frequency_cm-1": 390, "symmetry": "T1u", "allowed_in": "infrared", "gruneisen_parameter": 2.11, "slope_cm-1_per_GPa": 5.2, "kinetic_energy_and_motion": "Mg 60%, O 39%; stretches Mg–O"}, {"frequency_cm-1": 393, "symmetry": "T2u", "allowed_in": "neither Raman nor infrared", "gruneisen_parameter": 2.06, "slope_cm-1_per_GPa": 5.1, "kinetic_energy_and_motion": "O 76%, Mg 24%; stretches Mg–O"}, {"frequency_cm-1": 434, "symmetry": "T1u", "allowed_in": "infrared", "gruneisen_parameter": 1.41, "slope_cm-1_per_GPa": 3.9, "kinetic_energy_and_motion": "Mg 87%; stretches Mg–O"}, {"frequency_cm-1": 466, "symmetry": "T2g", "allowed_in": "Raman", "gruneisen_parameter": 1.04, "slope_cm-1_per_GPa": 3.1, "kinetic_energy_and_motion": "O 95%"}, {"frequency_cm-1": 475, "symmetry": "Eu", "allowed_in": "neither Raman nor infrared", "gruneisen_parameter": 1.3, "slope_cm-1_per_GPa": 3.9, "kinetic_energy_and_motion": "O 98%; stretches Mg–O"}, {"frequency_cm-1": 502, "symmetry": "A2u", "allowed_in": "neither Raman nor infrared", "gruneisen_parameter": 1.07, "slope_cm-1_per_GPa": 3.4, "kinetic_energy_and_motion": "Mg 99%; stretches Mg–O"}, {"frequency_cm-1": 627, "symmetry": "T1u", "allowed_in": "infrared", "gruneisen_parameter": 1.61, "slope_cm-1_per_GPa": 6.4, "kinetic_energy_and_motion": "O 90%; stretches Sn–O"}, {"frequency_cm-1": 630, "symmetry": "T2g", "allowed_in": "Raman", "gruneisen_parameter": 1.53, "slope_cm-1_per_GPa": 6.1, "kinetic_energy_and_motion": "O 91%; stretches Sn–O"}, {"frequency_cm-1": 715, "symmetry": "A2u", "allowed_in": "neither Raman nor infrared", "gruneisen_parameter": 1.38, "slope_cm-1_per_GPa": 6.2, "kinetic_energy_and_motion": "O 99%; stretches Sn–O and Mg–O"}, {"frequency_cm-1": 726, "symmetry": "A1g", "allowed_in": "Raman", "gruneisen_parameter": 1.28, "slope_cm-1_per_GPa": 5.9, "kinetic_energy_and_motion": "O 100%; stretches Sn–O and Mg–O"}], "bulk_modulus_GPa": 158}, "ground_state": {"method": "r²SCAN", "program": "dft", "energy_above_hull_meV_per_atom": 37, "magnetic_order": "none"}, "notes_on_the_results": {"notes": ["A separate calculation of its harmonic spectrum, by frozen waves, found no imaginary mode at its own wavevectors.", "The remaining notes are on the crystal's structure and ground state.", "The crystal lies 37 meV per atom above another structure of this formula, one from Alexandria in space group P4_122."]}, "run_times": {"this_property": ["r²SCAN relaxation in a fixed cell, 3 runs (14 atoms, 6×6×6 k-mesh): from 8 s (1 step) to 12 s (3 steps) on 4 vCPUs (AMD EPYC), summing to 32 s.", "r²SCAN DFPT Γ-point phonons with their ground state, 3 runs (14 atoms, 5×5×5 k-mesh): 22 to 35 s each on 16 vCPUs (Intel Xeon), summing to 83 s.", "Together these used 24 vCPU-minutes."]}}